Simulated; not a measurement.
{"formula": "TiZn2", "space_group": "Fd-3m", "property": "plasma frequency and Fermi velocity", "method": {"name": "r²SCAN", "program": "The DFT code and BoltzTraP2 26.3.1", "known_error": "In our tests on 28 metals, its plasma frequencies missed the measured ones by 13% in the median and were mostly too high, most of all in the magnets Fe and FeSn, at 1.7 and 2.6 times the measured."}, "notes": ["BoltzTraP2 interpolated the bands from 1240 irreducible k-points. The sums over the Fermi surface are at 300 K, without spin–orbit coupling. The plasma frequency is Drude's, unscreened. All electrons are taken to have one mean free path λ, which isn't calculated. Correlations that make electrons heavier are left out.", "These are the figures of the magnetic order that is given, and can change much with that order.", "The remaining notes are on the crystal's structure and ground state.", "r²SCAN can give a metal moments that are too large, or that the real one lacks, and can choose the wrong order."], "structure": {"origin_choice": 2, "cell": {"a": 7.077}, "sites": [["Ti", "8a", 0.125, 0.125, 0.125], ["Zn", "16d", 0.5, 0.5, 0.5]], "relaxed_in": "r²SCAN", "starting_structure": "a calculated one from the Open Quantum Materials Database"}, "values": {"plasma_frequency_eV": 4.11, "rms_fermi_velocity_1e5_m_per_s": 4.77, "resistivity_times_mean_free_path_1e-16_ohm_m2": 14.4, "spin_polarisation_of_current_percent": 4}, "ground_state": {"method": "r²SCAN", "program": "dft", "energy_above_hull_meV_per_atom": 0, "magnetic_order": "ferromagnetic"}, "notes_on_the_results": {"notes": ["The mean plasma frequency is 2.96 eV for the majority spin and 2.86 eV for the minority spin, which add in squares. In these sums the two spins have 0.25 and 0.17 states per eV and atom, with root-mean-square velocities of 4.43 and 5.23 × 10⁵ m/s. With one relaxation time, the current's spin polarisation is 4%, in favour of the majority spin."]}, "run_times": {"this_property": ["r²SCAN single point with band energies, 2 runs (6 atoms, 1,024 k-points, spin-polarised): 10 s (bands at 35 k-points) and 13 s (bands at 84 k-points) on 4 vCPUs (AMD EPYC).", "r²SCAN single point with band energies, 7 runs (6 atoms, 1,024 k-points, spin-polarised): from 8 s (bands at 195 k-points) to 18 s (bands at 1,240 k-points) on 16 vCPUs (AMD EPYC), summing to 86 s.", "BoltzTraP2, band interpolation and Boltzmann transport, 5 runs (6 atoms): from 9 s (9 bands, 84 irreducible k-points) to 34 s (9 bands, 1,240 irreducible k-points) on 4 vCPUs (AMD EPYC), summing to 79 s.", "Together these used 30 vCPU-minutes."]}}